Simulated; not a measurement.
{"formula": "TiV2Se4", "space_group": "C2/m", "property": "infrared spectrum", "method": {"name": "r²SCAN+U (U = 1.4 eV on Ti and 1 eV on V), from the harmonic vibrations at Γ and the Born charges, with those charges from Berry phases, and with the electronic permittivity in PBEsol+U (U = 2.4 eV on V)", "program": "dft", "known_error": "In our tests of r²SCAN on 200 measured infrared and Raman lines of 41 crystals, half of the frequencies were within 1.6% and nine in ten within 7%, soft ones worst, but no intensity was compared with a measurement; none of those tests was on a magnet or was in r²SCAN+U."}, "notes": ["By symmetry, the optical modes are 6Ag + 3Bg, seen in Raman spectra alone; and 3Au + 6Bu, seen in infrared spectra alone.", "Only a few kinds of bond are examined in naming a mode's motion, so it may also stretch others.", "The lines are at their harmonic, transverse frequencies. Stability away from Γ wasn't calculated. Intensities are areas, averaged over directions and for a mole of the formula as it's written. A relative one has the largest as 100, and is null where symmetry forbids the line. Brackets give the direction of the field that is absorbed. Only the main shares of the kinetic energy are given.", "The remaining notes are on the crystal's structure and ground state.", "r²SCAN can choose the wrong magnetic order, or give one to a crystal that really has none."], "caution": "The crystal's structure or ground state is in some doubt; see the notes after the results.", "values": {"infrared_active_lines": 9, "strongest_line_cm-1": null}, "structure": {"cell": {"a": 13.368, "b": 3.697, "c": 6.417, "beta": 118.92}, "sites": [["Ti", "2a", 0, 0, 0], ["V", "4i", 0.2549, 0, 0.2817], ["Se", "4i", 0.117, 0, 0.4508], ["Se", "4i", 0.3694, 0, 0.0324]], "relaxed_in": "r²SCAN", "starting_structure": "a calculated one from the Alexandria database"}, "ground_state": {"method": "r²SCAN", "program": "dft", "energy_above_hull_meV_per_atom": 28, "magnetic_order": "antiferromagnetic"}, "notes_on_the_results": {"notes": ["In r²SCAN the gap is under 0.3 eV, so the crystal was relaxed again in r²SCAN+U, with a U of 1.4 eV on Ti and 1 eV on V. These results are for that crystal, and the structure that is given is the one from which it began. The new cell is 2.8% larger, and its gap on the k-mesh is 0.36 eV. HSE06 gave no electronic permittivity. The response to a field didn't converge with the k-points of our usual mesh, and no finer one was run. So PBEsol stood in for HSE06, with a U of 2.4 eV on V. In our tests PBEsol+U's value was 8 to 34% above HSE06's in seven magnets, and 81% in one with a narrow gap, so it doesn't compare well with another crystal's in HSE06. In PBEsol+U the least direct gap is only 0.14 eV, under our limit of 0.3 eV, below which the response to a field may not be converged. So the spectrum's numbers are only as calculated, and none but the number of lines counts as a value.", "The Born charges, as means over directions and each element's atoms, are 7.58 for Ti, 0.87 for V and −2.33 for Se. A line's dipole needn't follow from the mean Born charges, since their principal values run from 2.86 to 13.87 for Ti, from −1.17 to 2.05 for V and from −6.75 to 0.37 for Se.", "The highest longitudinal wave lies at 297 cm⁻¹.", "The remaining notes are on the crystal's structure and ground state.", "Against the structure on which the magnetic orders were first compared, the lowest one's relaxation strains the crystal by up to 3.5% and shifts atoms by up to 0.12 Å.", "Calculated moments can open a gap as narrow as this crystal's in one that is really a metal, as r²SCAN's do in TaSe₂, though a real gap may also be wider."]}, "run_times": {"this_property": ["r²SCAN+U single point, 5 runs (7 atoms, spin-polarised): from 7 s (45 k-points, light settings) to 34 s (288 k-points) on 4 vCPUs (AMD EPYC), summing to 75 s.", "r²SCAN+U single point (7 atoms, 360 k-points, spin-polarised): 20 s on 16 vCPUs (AMD EPYC).", "r²SCAN+U search for the lowest filling of the orbitals, 2 runs (7 atoms, 30 k-points, spin-polarised, light settings): 11 to 36 s each on 4 vCPUs (AMD EPYC).", "r²SCAN+U relaxation (7 atoms, 135 k-points, spin-polarised, 6 steps): 17 s on 16 vCPUs (AMD EPYC).", "r²SCAN+U single point with band energies, 3 runs (7 atoms, 288 k-points, spin-polarised): from 15 s (bands at 26 k-points) to 27 s (bands at 239 k-points) on 16 vCPUs (AMD EPYC), summing to 61 s.", "r²SCAN+U finite-difference Γ-point phonons with their ground state (7 atoms, 288 k-points, spin-polarised): 7.4 min on 16 vCPUs (AMD EPYC).", "r²SCAN+U single point with Berry-phase polarisation, 15 runs (7 atoms, 600 k-points, spin-polarised): 28 to 62 s each on 16 vCPUs (AMD EPYC), summing to 11 min.", "HSE06 single point (7 atoms, 60 k-points, spin-polarised): 43 min on 16 vCPUs (AMD EPYC).", "HSE06 DFPT permittivity and Born charges with their ground state (7 atoms, 60 k-points, spin-polarised): 8.1 h on 32 vCPUs (AMD EPYC).", "PBEsol+U single point, 5 runs (7 atoms, spin-polarised): from 7 s (45 k-points, light settings) to 39 s (288 k-points) on 4 vCPUs (AMD EPYC), summing to 76 s.", "PBEsol+U search for the lowest filling of the orbitals, 2 runs (7 atoms, 30 k-points, spin-polarised, light settings): 8 to 9 s each on 4 vCPUs (AMD EPYC).", "PBEsol+U single point with band energies (7 atoms, 288 k-points, bands at 239 k-points, spin-polarised): 23 s on 16 vCPUs (AMD EPYC).", "PBEsol+U single point with band energies, 3 runs (7 atoms, 288 k-points, spin-polarised): from 39 s (bands at 51 k-points) to 49 s (bands at 71 k-points) on 4 vCPUs (AMD EPYC), summing to 2.2 min.", "PBEsol+U DFPT permittivity and Born charges with their ground state (7 atoms, 288 k-points, 3,234-point k-mesh for the density and further k-points of its own for the field's response, spin-polarised): 6.5 min on 32 vCPUs (Intel Xeon).", "Together these used 280 vCPU-hours."]}}